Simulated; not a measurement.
{"formula": "CaLaFeO4", "space_group": "C222_1", "property": "Bader charges", "method": {"name": "r²SCAN+U (U = 2.5 eV on Fe), with Bader's analysis of the density", "program": "our DFT code", "known_error": "In our tests on over 100 crystals, our DFT code's and VASP's mean charges of an element differed by 0.01 e in the median, and by about 0.3 e at most, in perchlorates, where our DFT code's match a calculation with all the electrons."}, "notes": ["Sites are numbered by element in the order of the structure's list, and are given only where an element's atoms differ by 0.05 e or more.", "A Bader charge is not an oxidation state: in a salt it's usually smaller, and in an alloy it also counts how the atoms share the space.", "Our own script averages the atoms' charges, and gives any maximum of the density on a bond between two like atoms of a non-metal or metalloid to those atoms.", "The remaining notes are on the crystal's structure and ground state.", "In our tests on oxides, the gap in r²SCAN with a U missed measured ones by 0.5 eV on average, and was about as often too wide as too narrow.", "r²SCAN+U can choose the wrong magnetic order, or give one to a crystal that really has none."], "values": {"mean_charges_e": {"Ca": 1.59, "La": 2.11, "Fe": 1.87, "O": -1.39}, "charges_of_unlike_sites_e": {"O1": -1.42, "O2": -1.44, "O3": -1.36}, "mean_basin_volumes_Å3": {"Ca": 12.2, "La": 18.1, "Fe": 7.1, "O": 13.5}}, "structure": {"cell": {"a": 5.417, "b": 12.479, "c": 5.417}, "sites": [["Ca", "4b", 0, 0.1033, 0.25], ["La", "4b", 0, 0.3913, 0.25], ["Fe", "4b", 0, 0.7544, 0.25], ["O", "4b", 0, 0.5784, 0.25], ["O", "4b", 0, 0.9196, 0.25], ["O", "8c", 0.2149, 0.2438, 0.4641]], "relaxed_in": "r²SCAN+U (U = 2.5 eV on Fe)", "starting_structure": "a calculated one from the Materials Project"}, "ground_state": {"method": "r²SCAN+U", "program": "our DFT code", "energy_above_hull_meV_per_atom": 66, "magnetic_order": "antiferromagnetic"}, "run_times": {"this_property": ["Our DFT code, r²SCAN+U single point with Bader charges (14 atoms, 200 k-points, spin-polarised): 41 s on 16 vCPUs (AMD EPYC)."]}}